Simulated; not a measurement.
{"formula": "TaVS", "space_group": "P2_1/c", "property": "band gap", "method": {"name": "HSE06, without phonons or spin–orbit coupling", "program": "dft", "known_error": "In our tests HSE06 closed several narrow gaps, of up to 0.3 eV, and an optical one of 0.75 eV. A zero can also be false where the real crystal has a lower symmetry."}, "notes": ["The calculation keeps the crystal's symmetry, so it could miss a gap that needs orbitals or charges to order, or atoms to pair."], "values": {"band_gap_eV": 0.0, "band_gap_with_spin_orbit_eV": null}, "structure": {"cell": {"a": 5.647, "b": 5.11, "c": 6.343, "beta": 106.38}, "sites": [["Ta", "4e", 0.0396, 0.2467, 0.3866], ["V", "4e", 0.3843, 0.7496, 0.471], ["S", "4e", 0.3444, 0.0784, 0.2113]], "relaxed_in": "r²SCAN", "starting_structure": "a calculated one from the Alexandria database"}, "ground_state": {"method": "r²SCAN", "program": "dft", "energy_above_hull_meV_per_atom": 208, "band_gap_eV": 0.0, "band_gap_with_spin_orbit_eV": 0.0, "magnetic_order": "none"}, "notes_on_the_results": {"notes": ["HSE06 with spin–orbit coupling wasn't run, since so plain a metal would have no gap with it either."]}, "run_times": {"this_property": ["HSE06 single point with band energies (12 atoms, 90 k-points, bands at 16 k-points): 34 s on 16 vCPUs (AMD EPYC).", "HSE06 single point (12 atoms, 90 k-points): 26 s on 16 vCPUs (AMD EPYC).", "Together these used 16 vCPU-minutes."]}}